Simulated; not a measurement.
{"formula": "KIn4", "space_group": "I4/mmm", "property": "electric field gradients and quadrupole couplings", "method": {"name": "r²SCAN", "program": "dft", "known_error": "In our tests on 74 crystals, 83 quadrupole couplings of various elements lay typically 10% from the measured ones, and within 25% four times in five, though small ones can be far off."}, "notes": ["The gradients are for atoms at rest. Vzz is the tensor's principal value of largest size. A coupling is the size of eQVzz/h, for the isotope's tabulated quadrupole moment Q (Stone, IAEA, INDC(NDS)-0833, 2021). A site's number counts its element's sites in the structure's order.", "Spin–orbit coupling is left out, which can move the gradients at and beside In. In our tests it moved some heavy elements' by next to nothing, and Bi's in Bi₂Se₃ by over half."], "caution": "Some of these results are doubtful; see the notes after them.", "structure": {"cell": {"a": 4.846, "c": 12.755}, "sites": [["K", "2a", 0, 0, 0], ["In", "4d", 0, 0.5, 0.25], ["In", "4e", 0, 0, 0.3879]], "relaxed_in": "r²SCAN", "starting_structure": "a calculated one from the Materials Project"}, "values": {"sites": {"K": {"Vzz_1e21_V_per_m2": 0.44, "asymmetry": 0.0, "isotope": "39K", "quadrupole_coupling_size_MHz": 0.636, "highest_NQR_line_MHz": 0.318}, "In1": {"Vzz_1e21_V_per_m2": -8.93, "asymmetry": 0.0, "Vzz_axis": "along c", "isotope": "115In", "quadrupole_coupling_size_MHz": 167, "highest_NQR_line_MHz": 27.8}, "In2": {"Vzz_1e21_V_per_m2": -7.48, "asymmetry": 0.0, "Vzz_axis": "along c (towards a neighbouring In)", "isotope": "115In", "quadrupole_coupling_size_MHz": 140, "highest_NQR_line_MHz": 23.3}}}, "ground_state": {"method": "r²SCAN", "program": "dft", "energy_above_hull_meV_per_atom": 0, "magnetic_order": "none"}, "notes_on_the_results": {"notes": ["By Löwdin's projections, In1's p orbital along the axis of Vzz holds 0.77 electrons, and the two across it 0.59 each on average; In2's p orbital along the axis of Vzz holds 0.79 electrons, and the two across it 0.71 each on average. These counts move charge from anions to cations, so they compare only between sites with like neighbours, and to about 0.03 electron. In our tests an imbalance of under 0.2 electron followed the gradient poorly.", "At K, a coarser mesh of k-points may change the gradient by up to a quarter, or by 0.04 × 10²¹ V/m² where it is small."]}, "run_times": {"this_property": ["r²SCAN single point with electric field gradients (5 atoms, 3,087 k-points): 6 s on 16 vCPUs (AMD EPYC).", "r²SCAN single point with electric field gradients (5 atoms, 1,600 k-points): 9 s on 4 vCPUs (AMD EPYC).", "r²SCAN single point (5 atoms, 576 k-points): 7 s on 4 vCPUs (AMD EPYC).", "Together these used 2.7 vCPU-minutes."]}}